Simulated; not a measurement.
{"formula": "KBiZn2Cl8", "space_group": "R-3", "property": "Bader charges", "method": {"name": "r²SCAN+rVV10, with Bader's analysis of the density", "program": "our DFT code", "known_error": "In our tests on over 100 crystals, our DFT code's and VASP's mean charges of an element differed by 0.01 e in the median, and by about 0.3 e at most, in perchlorates, where our DFT code's match a calculation with all the electrons."}, "notes": ["Sites are numbered by element in the order of the structure's list, and are given only where an element's atoms differ by 0.05 e or more.", "A Bader charge is not an oxidation state: in a salt it's usually smaller, and in an alloy it also counts how the atoms share the space.", "Our own script averages the atoms' charges, and gives any maximum of the density on a bond between two like atoms of a non-metal or metalloid to those atoms.", "The values leave out spin–orbit coupling.", "The remaining notes are on the crystal's structure and ground state.", "Without spin–orbit coupling, the gap in r²SCAN+rVV10 of a compound of Pb, Bi or Po can be far wider than the real one, as it is in PbTe and Bi₂Te₃.", "With spin–orbit coupling a gap in r²SCAN+rVV10 is usually too narrow, so it needn't be nearer the real one than the gap without."], "structure": {"cell": {"a": 6.341, "c": 27.224}, "sites": [["K", "3a", 0, 0, 0], ["Bi", "3b", 0, 0, 0.5], ["Zn", "6c", 0, 0, 0.2548], ["Cl", "6c", 0, 0, 0.3349], ["Cl", "18f", 0.0091, 0.3177, 0.8911]], "relaxed_in": "r²SCAN+rVV10", "starting_structure": "a calculated one from the Alexandria database"}, "values": {"mean_charges_e": {"K": 0.91, "Bi": 1.79, "Zn": 1.17, "Cl": -0.63}, "charges_of_unlike_sites_e": {"Cl1": -0.67, "Cl2": -0.62}, "mean_basin_volumes_Å3": {"K": 24.3, "Bi": 20.2, "Zn": 12.5, "Cl": 30.8}}, "ground_state": {"method": "r²SCAN+rVV10", "program": "our DFT code", "energy_above_hull_meV_per_atom": 44, "magnetic_order": "none"}, "run_times": {"this_property": ["Our DFT code, r²SCAN+rVV10 single point with Bader charges (12 atoms, 196 k-points): 14 s on 16 vCPUs (Intel Xeon)."]}}